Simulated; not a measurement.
{"formula": "SmTe", "space_group": "Fm-3m", "property": "sound speeds, the Debye temperature, and rough estimates of the thermal conductivity", "method": {"name": "Christoffel's equation for sound, starting from the crystal as relaxed in PBE+U (U = 5 eV on Sm)", "program": "dft", "run_in": "PBE+U", "by_quantity": ["Debye temperature, longitudinal speed of sound, transverse speed of sound: PBE+U, from the elastic constants"], "in_general": "The elastic constants, from strained cells in the ground state's own method, give the speeds and the Debye temperature. Cahill's model gives the conductivity of a glass, and Slack's formula a rough one for the crystal, with no scattering calculated and the anharmonicity guessed from Poisson's ratio. In our test on 51 measured crystals, with r²SCAN's elastic constants, Slack's was typically off by a factor of 2.6, either way. The ground state's own program gives the stresses. Our own scripts fit the elastic constants to them, and apply the published formulas.", "caveats": ["Its ground states have the 4f electrons of Sm in the valence, without multiplets, so a moment is a spin moment alone. The real Sm²⁺ ion has no moment in its ground state, since its orbital moment cancels its spin. So the magnetic order here isn't real, though in our tests with r²SCAN+U it moved the gap by 0.5 eV."]}, "values": {"longitudinal_sound_speed_of_a_polycrystal_in_km/s": 3.14, "shear_sound_speed_of_a_polycrystal_in_km/s": 1.86, "Debye_mean_of_the_sound_speeds_in_km/s": 2.02, "highest_sound_speed_in_any_direction_in_km/s": 3.6, "lowest_sound_speed_in_any_direction_in_km/s": 1.56, "acoustic_impedance_of_a_polycrystal_in_MRayl": 19.7, "Debye_temperature_from_the_elastic_constants_in_K": 181, "least_lattice_thermal_conductivity_at_300_K_by_Cahill's_model_in_W/(m_K)": 0.34, "lattice_thermal_conductivity_at_300_K_by_Slack's_formula_in_W/(m_K)": 9.6}, "structure": {"cell": {"a": 6.65}, "sites": [["Sm", "4a", 0, 0, 0], ["Te", "4b", 0.5, 0.5, 0.5]], "relaxed_in": "PBE+U (U = 5 eV on Sm)", "starting_structure": "a measured one from the Crystallography Open Database"}, "notes_on_the_results": {"notes": ["Sound, from the elastic constants by the DFT code's PBE+U: in a polycrystal 3.14 km/s lengthwise and 1.86 in shear, from a bulk modulus of 32.6 GPa, a shear modulus of 21.8 GPa and a density of 6.28 g/cm³. Its acoustic impedance is 19.7 MRayl.", "The three waves' speeds in km/s are 3.60, 1.56 and 1.56 along a. Over all directions they range from 1.56 to 3.60.", "Debye temperature: 181 K, from a mean speed of 2.02 km/s, which is over the single crystal's directions and weights the slowest waves most.", "Cahill's model gives 0.34 W/(m K) at 300 K for the conductivity that its lattice would have as a glass, which is roughly the least that it could have.", "Slack's formula gives 9.6 W/(m K) at 300 K, for 2 atoms in the primitive cell and a Grüneisen parameter of 1.39, which is only guessed from Poisson's ratio, 0.23. No scattering of phonons was calculated."]}, "run_times": {"this_calculation": ["PBE+U relaxation in a fixed cell for the elastic constants, 2 runs (2 atoms, 18×18×18 k-mesh, spin-polarised, 1 step): 28 to 47 s each on 16 vCPUs.", "PBE+U relaxation in a fixed cell for the elastic constants (2 atoms, 18×18×18 k-mesh, spin-polarised, 1 step): 23 s on 4 vCPUs (AMD EPYC).", "Together these used 22 vCPU-minutes."]}}